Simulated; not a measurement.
{"formula": "Ba6EuCl2F12", "space_group": "P-6", "property": "magnetic ground state among collinear orders", "method": {"name": "r²SCAN", "program": "dft", "known_error": "On compounds whose moments are Eu's in our tests, it told rightly whether a magnet has a net moment or is an antiferromagnet in 40 of 65, gave a net moment to 25 of the 51 antiferromagnets, and gave moments to all 6 that have no magnetic order. Its competing phases and elements may have used any of our builds. Put on one zero, their energies agreed within 0.13 meV per atom in nine of ten, but about one magnetic run in fifty ended in another state."}, "notes": ["The moments are spins alone, and a site's is that within a sphere whose radius is about 0.4 of its atom's shortest bond.", "r²SCAN can make the volume of a compound of divalent Eu 5% too small.", "r²SCAN puts europium's filled 4f states too high, so the real gap may be much wider than r²SCAN's."], "caution": "Some of these results are doubtful; see the notes after them.", "structure": {"cell": {"a": 10.535, "c": 4.147}, "sites": [["Ba", "3j", 0.4047, 0.1091, 0], ["Ba", "3k", 0.1113, 0.714, 0.5], ["Eu", "1a", 0, 0, 0], ["Cl", "1c", "1/3", "2/3", 0], ["Cl", "1f", "2/3", "1/3", 0.5], ["F", "3j", 0.1183, 0.2625, 0], ["F", "3j", 0.4321, 0.3706, 0], ["F", "3k", 0.0505, 0.4349, 0.5], ["F", "3k", 0.2062, 0.1106, 0.5]], "relaxed_in": "r²SCAN", "starting_structure": "a calculated one from the Materials Project"}, "values": {"magnetic_order": "ferromagnetic", "kind_of_order_is_decided_in_this_method": false, "net_moment_μB_per_formula_unit": 7.0, "magnetisation_T": 0.2, "site_moments_μB": {"Eu": 6.73}, "list_of_orders": [{"order": "parallel spins", "energy_meV_per_magnetic_atom": 0}, {"order": "spins opposed in none of the Eu–Eu pairs at 4.15 Å and 2/3 at 10.53 Å", "energy_meV_per_magnetic_atom": 0.0}, {"order": "spins opposed in all of the Eu–Eu pairs at 4.15 Å and 2/3 at 10.53 Å", "energy_meV_per_magnetic_atom": 0.3}, {"order": "spins opposed in all of the Eu–Eu pairs at 4.15 Å and none at 10.53 Å", "energy_meV_per_magnetic_atom": 0.3}]}, "ground_state": {"method": "r²SCAN", "program": "dft", "energy_above_hull_meV_per_atom": 9}, "notes_on_the_results": {"notes": ["By their coarse meshes of k-points, the list's energies can be several meV off.", "The lowest orders that were compared lie within 1 meV per magnetic atom of each other, so in this method the crystal would order only below about 10 K, if at all, unless other pairs of spins couple more strongly.", "The magnetic order is undecided, since the lowest states are too close to rank with confidence. One of them has opposed spins and no net moment, and the values are for another.", "This is the lowest state found from four collinear starts. The list's distances and energies, per Eu, are from rougher runs with fewer k-points, on the structure relaxed from parallel spins. With the full k-points, and relaxed only where that promised a gain, the best other state lies within 0.1 meV per Eu of it. In the rougher runs, an opposed order at +0.3 meV per Eu has a gap in r²SCAN that is 0.06 eV wider than parallel spins'."]}}